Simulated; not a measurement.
{"formula": "TiNbNi2Si4", "space_group": "P4mm", "property": "magnetocrystalline anisotropy and orbital moments", "method": {"name": "r²SCAN with spin–orbit coupling, in the projected form, by second variation, summed by tetrahedra, without the spins' canting", "program": "dft", "known_error": "On 20 ferromagnetic metals in our tests, given their measured structures and orders, it had the measured easy direction for 16 and the anisotropy constant within a factor of two for 10, but another order can reverse its sign. r²SCAN has no unique form for spins that can tilt. On 60 random magnets with small cells, in the DFT code but with smearing, older PAW data and coarser k-meshes, the spin–orbit part in its multicollinear form, which we trust less, differed from the projected form's by a median of 21%, and had the other sign for 6."}, "notes": ["The anisotropy is for 0 K, and includes the dipolar energy. We haven't tested the orbital moments against measurements."], "caution": "The crystal's structure or ground state is in some doubt; see the notes after the results.", "values": {"anisotropy_constant_MJ_per_m3": 0.1, "anisotropy_energy_meV_per_magnetic_atom": 0.023, "easy_axis": "c", "direction_is_clear_of_the_k_point_error": true, "spin_magnetisation_T": 0.15, "orbital_moments_μB": {"spins along c": {"Ti": 0.004, "Nb": 0.004, "Ni": 0.028}, "spins along a": {"Ti": -0.003, "Nb": 0.0, "Ni": 0.02}}}, "structure": {"cell": {"a": 3.56, "c": 8.547}, "sites": [["Ti", "1a", 0, 0, 0], ["Nb", "1b", 0.5, 0.5, 0.4639], ["Ni", "2c", 0.5, 0, 0.7381], ["Si", "1a", 0, 0, 0.5665], ["Si", "1b", 0.5, 0.5, 0.9064], ["Si", "2c", 0.5, 0, 0.2294]], "relaxed_in": "r²SCAN", "starting_structure": "a calculated one from the Open Quantum Materials Database"}, "ground_state": {"method": "r²SCAN", "program": "dft", "energy_above_hull_meV_per_atom": 69, "magnetic_order": "ferromagnetic"}, "notes_on_the_results": {"notes": ["Spin–orbit coupling is added to the collinear state by second variation. In r²SCAN the spin moments within atomic spheres are Ti 0.26, Nb 0.11, Ni 0.47 μB. The magnetic atoms are taken to be those of Ti and Ni.", "The easy axis is c. Spins at right angles to it, along a, cost 0.0227 meV per magnetic atom more, so K = 0.101 MJ/m³, to within about 0.028 from the k-points and how they are summed.", "In meV per magnetic atom, the energy along a less that along c is made of +0.0176 from spin–orbit coupling in second variation with smearing, +0.0066 from removing the smearing and −0.0014 from the dipolar fields between the atoms (without a sample's shape). Half the change in each element's spin–orbit energy is Ti −0.0018, Nb +0.0119, Ni +0.0083, Si −0.0011. That splits what two elements cause together equally between them, and would add up to the first part if second order were exact.", "Orbital moments are means over a site's atoms, projected on orthogonalised (Löwdin) atomic orbitals, in second variation, and positive where parallel to the atom's spin.", "The anisotropy field 2|K|/M would be 1.68 T and the hardness 2.37, but no field, magnetic hardness or energy product is given as a value where μ₀M is under 0.2 T.", "The dipolar part is summed over the spin density of the run without spin–orbit coupling. It leaves out each atom's field on itself, taking an atom to be all the points that lie nearest to it.", "In its projected form, r²SCAN sees the spin density only along the direction that is being tested, so a tilt of the spins away from that direction has no exchange field. Symmetry lets the spins cant when they lie along some of these directions. The projected form leaves out the energy of that canting, which can exceed the whole anisotropy, and reverse its sign.", "The finest k-mesh has 3,456 points. The directions' energies are summed on it by tetrahedra, which have no smearing but converge more slowly with the k-mesh. The density, the spin and orbital moments and the elements' shares have a Gaussian smearing of 0.1 eV. The PAW data and the cutoff, of 528 eV, are the defaults of the DFT code.", "The remaining notes are on the crystal's structure and ground state.", "DFT often gives a metal weak moments that the real one lacks, so this one's may not be real."]}, "run_times": {"this_property": ["r²SCAN single point (8 atoms, 432 k-points, spin-polarised): 41 s on 4 vCPUs (Intel Xeon).", "NumPy and SciPy, dipolar sum over the spin density: 6 s on 4 vCPUs (Intel Xeon).", "r²SCAN single point with force-theorem magnetic anisotropy, continued from the converged state (8 atoms, 432 k-points, 3,456-point k-mesh for the non-self-consistent bands, spin-polarised): 5.0 min on 4 vCPUs (Intel Xeon).", "Together these used 23 vCPU-minutes."]}}